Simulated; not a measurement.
{"formula": "InTa2Se4", "space_group": "Imm2", "property": "orbital make-up of the electronic states", "method": {"name": "r²SCAN+rVV10, with Löwdin's projections of the states", "program": "our DFT code", "known_error": "In our tests on 61 crystals, our DFT code and VASP agreed within 0.05 eV on a centre and 1 point on a share nine times in ten, but another choice of orbitals often changes a share by 10 to 60% of itself, and typically moves a centre by 0.1 eV, or by 0.3 for an early metal's d and 0.7 for a metal's p."}, "notes": ["Our DFT code projects the states on free atoms' orbitals, made orthogonal by Löwdin's method, and our own script averages over energy, so counts and shares are approximate.", "A shell's centre is the mean energy of the middle 80% of its filled states, over all its element's atoms, and its marks are the means around their 10% and 90% points. Its count includes its share of the bonds, so a formally empty shell has one too.", "Energies are from the Fermi level, and states are counted down to −17 eV. A shell may have gaps between its marks, so its centre is a mean and needn't be a level. Weight in a distant band can pull a mark far out, and the centre too.", "Densities of states are of both spins, and are converged to about 5%, except beside narrow peaks and in dips. Those at the Fermi level are averaged over about 0.1 eV, so beside a steep edge they take in its tail.", "The rest of the states lies in shells that aren't named, such as most elements' outer s, or in no orbital, as between the atoms. Most metals' empty p shells aren't projected on, so their neighbours' counts and shares take in part of that weight.", "These states are calculated without spin–orbit coupling, which would split In 5p, Se 4p and Ta 5d."], "structure": {"cell": {"a": 3.473, "b": 16.374, "c": 5.995}, "sites": [["In", "2a", 0, 0, 0], ["Ta", "4d", 0, 0.25, 0.0192], ["Se", "4d", 0, 0.149, 0.6838], ["Se", "4d", 0, 0.3506, 0.687]], "relaxed_in": "r²SCAN+rVV10", "starting_structure": "a calculated one, made by putting other elements into a structure from the Materials Project or the Crystallography Open Database and relaxing it with the learned potential PET-OMat"}, "values": {"filled_shells": {"In 5s": {"electrons_per_atom": 1.7, "centre_eV": -3.73, "lower_mark_eV": -6.7, "upper_mark_eV": -1.2}, "In 5p": {"electrons_per_atom": 1.1, "centre_eV": null, "lower_mark_eV": null, "upper_mark_eV": -1.4}, "Ta 5d": {"electrons_per_atom": 4.0, "centre_eV": -2.79, "lower_mark_eV": null, "upper_mark_eV": -0.3}, "Se 4p": {"electrons_per_atom": 4.4, "centre_eV": -3.55, "lower_mark_eV": -5.8, "upper_mark_eV": -1.6}}, "states_at_the_fermi_level_per_eV_per_atom": 0.37, "mean_states_per_eV_per_atom_in_ranges_from_the_fermi_level": {"−1.5 to 0 eV": 0.42, "−0.3 to 0 eV": 0.53, "0 to 0.3 eV": 0.3, "0 to 1.5 eV": 0.16}, "shares_at_the_fermi_level_percent": {"Ta 5d": 75, "Se 4p": 15, "In 5p": 3, "In 5s": 1, "the rest": 5}, "states_at_the_fermi_level_per_eV_per_atom_of_its_element": {"In 5s": 0.031, "In 5p": 0.083, "Ta 5d": 0.97, "Se 4p": 0.098}}, "ground_state": {"method": "r²SCAN+rVV10", "program": "our DFT code", "energy_above_hull_meV_per_atom": 3, "magnetic_order": "none"}, "notes_on_the_results": {"notes": ["Part of In 5p lies far down, among the s bands, which pull its lower mark down to −13.8 eV, and can pull its centre too, which comes out at −5.29 eV, so neither is given as a value.", "Part of Ta 5d lies far down, among the s bands, which pull its lower mark down to −8.6 eV, so that isn't given as a value.", "Within 1.5 eV of the Fermi level the density of states, per eV and atom and averaged over about 0.1 eV, is highest (0.81) at −0.35 eV. It stays above half of that from −0.68 to −0.03 eV. Within 1.5 eV of the Fermi level it is lowest (0.083) at +0.90 eV."]}, "run_times": {"this_property": ["Our DFT code, r²SCAN+rVV10 single point with density of states (7 atoms, 11×11×11 k-mesh, 19×19×19 k-mesh for the density of states): 88 s on 16 vCPUs (AMD EPYC)."]}}